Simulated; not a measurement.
{"formula": "(NH4)2TiP4O13", "space_group": "P-1", "property": "refractive index and optical absorption", "method": {"name": "r²SCAN+rVV10 by independent particles, moved to HSE06's gap, without excitons, local fields, phonons or spin–orbit coupling", "program": "dft", "known_error": "In our tests on 54 crystals with direct gaps over 1.2 eV, it missed the refractive index measured below the gap by 3% on average, while Abbe numbers were about a quarter too high, and absorption near the edge was often only half the measured."}, "notes": ["Local fields would lower the index and the absorption most for light polarised perpendicular to its layers. In our tests on four layered semiconductors, that index less the one within the layers was 0.2 to 0.6 too high, so a large birefringence may be half the real one, and a small one many times too small or of the wrong sign.", "The onsets share the error of HSE06's gap. In our tests on 35 oxides of early transition metals to which it gave over 4 eV, HSE06's gap was always wider than the measured one, mostly an edge of absorption, by 1.0 eV on average.", "The remaining notes are on the crystal's structure and ground state.", "In a wide-gap oxide of Ti, V, Nb, Ta, Mo or W, the gap in r²SCAN+rVV10 is typically 0 to 15% below the measured edge of absorption, by our tests."], "values": {"refractive_index_at_long_wavelengths": 1.65, "electronic_permittivity": 2.73, "refractive_index_at_589_nm": 1.68, "refractive_index_at_589_nm_by_polarisation": {"at 48° from b": 1.65, "at 42° from c": 1.67, "at 32° from a": 1.71}, "birefringence_at_long_wavelengths": 0.053, "birefringence_at_589_nm": 0.063, "abbe_number": 37, "onset_of_direct_absorption_at_1_per_μm_eV": 4.78, "onset_above_band_gap_eV": 0.01, "onset_of_direct_absorption_at_10_per_μm_eV": 4.95, "direct_absorption_at_589_nm_per_μm": 0, "efficiency_of_an_ideal_solar_cell_0.5_μm_thick_by_direct_absorption_percent": 0.0}, "structure": {"cell": {"a": 5.052, "b": 7.901, "c": 14.753, "alpha": 83.38, "beta": 83.65, "gamma": 80.92}, "sites": [["N", "2i", 0.1795, 0.2377, 0.4943], ["N", "2i", 0.2392, 0.1659, 0.9658], ["H", "2i", 0.2377, 0.1146, 0.5247], ["H", "2i", 0.2141, 0.2454, 0.9068], ["H", "2i", -0.0134, 0.2851, 0.5201], ["H", "2i", 0.1894, 0.2348, 0.4251], ["H", "2i", 0.2678, 0.0396, 0.9509], ["H", "2i", 0.0646, 0.1855, 0.0093], ["H", "2i", 0.3202, 0.3095, 0.5088], ["H", "2i", 0.4032, 0.1876, 0.9962], ["Ti", "2i", 0.0473, 0.4417, 0.2395], ["P", "2i", 0.1812, 0.8311, 0.212], ["P", "2i", 0.1839, 0.9128, 0.6888], ["P", "2i", 0.3875, 0.7214, 0.8577], ["P", "2i", 0.4762, 0.5961, 0.344], ["O", "2i", 0.0235, 0.2107, 0.2992], ["O", "2i", 0.0237, 0.0996, 0.7046], ["O", "2i", 0.0643, 0.6774, 0.1866], ["O", "2i", 0.2263, 0.5832, 0.8367], ["O", "2i", 0.2218, 0.4661, 0.6647], ["O", "2i", 0.2328, 0.9645, 0.1376], ["O", "2i", 0.2897, 0.8011, 0.9444], ["O", "2i", 0.3254, 0.4589, 0.3147], ["O", "2i", 0.3141, 0.3518, 0.1459], ["O", "2i", 0.3465, 0.9266, 0.6001], ["O", "2i", 0.3617, 0.8699, 0.7727], ["O", "2i", 0.367, 0.6581, 0.4336], ["O", "2i", 0.4429, 0.754, 0.2619]], "relaxed_in": "r²SCAN+rVV10", "starting_structure": "a calculated one from the Materials Project"}, "ground_state": {"method": "r²SCAN+rVV10", "program": "dft", "energy_above_hull_meV_per_atom": 0, "magnetic_order": "none"}, "notes_on_the_results": {"notes": ["Every transition is moved up by 1.31 eV, which makes the least direct gap 4.78 eV, as in HSE06. That is also its band gap.", "The transition across r²SCAN+rVV10's least direct gap, at Γ, is weak: its Kane energy 2|p|²/m is 0.08 eV, as a mean over polarisations. That is summed over the 2 transitions within about 0.03 eV of the lowest. The first transition at that point whose mean Kane energy is 1 eV or more lies 1.54 eV higher.", "Some polarisation reaches 1 per μm at 4.78 eV, and at 4.87 eV all of them do, a spread of 0.09 eV. The first polarisation lies at 30° from a and the last at 39° from c, 79° apart.", "Up to 12 eV, the mean ε₂, smoothed by 0.1 eV, has peaks of 2.0 at 5.2 eV, 1.3 at 6.5 eV, 1.4 at 7.7 eV and 1.1 at 8.5 eV."]}, "run_times": {"this_property": ["HSE06 single point with band energies (56 atoms, 12 k-points, bands at 7 k-points): 47 s on 16 vCPUs (AMD EPYC).", "r²SCAN+rVV10 single point with independent-particle optics (56 atoms, 30 k-points, 276 bands, k·p interpolation between the k-points): 74 s on 16 vCPUs (AMD EPYC).", "r²SCAN+rVV10 single point with independent-particle optics (56 atoms, 30 k-points, 1 k-point for the optics, 89 empty bands): 38 s on 16 vCPUs (AMD EPYC).", "Together these used 42 vCPU-minutes."]}}